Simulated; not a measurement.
{"formula": "Al2VO(BO3)2", "space_group": "R32", "property": "infrared spectrum", "method": {"name": "r²SCAN+U (U = 1 eV on V), from the harmonic vibrations at Γ and the Born charges, with those charges from Berry phases, and with the electronic permittivity in HSE06", "program": "dft", "known_error": "In our tests of r²SCAN on 200 measured infrared and Raman lines of 41 crystals, half of the frequencies were within 1.6% and nine in ten within 7%, soft ones worst, but no intensity was compared with a measurement; none of those tests was on a magnet."}, "notes": ["In our tests HSE06's electronic permittivity was 5% below the measured one in MnO, and 7 to 25% below PBEsol+U's in four oxides.", "By symmetry, the optical modes are 5A1, seen in Raman spectra alone; 6A2, seen in infrared spectra alone; and 11E, seen in both Raman and infrared spectra.", "Only a few kinds of bond are examined in naming a mode's motion, so it may also stretch others.", "The magnetic order has less symmetry than the atoms, and the modes are averaged over its domains, so any splitting that it causes is left out.", "The lines are at their harmonic, transverse frequencies. Stability away from Γ wasn't calculated. Intensities are areas, averaged over directions and for a mole of the formula as it's written. A relative one has the largest as 100, and is null where symmetry forbids the line. Brackets give the direction of the field that is absorbed. Only the main shares of the kinetic energy are given.", "The remaining notes are on the crystal's structure and ground state.", "In our tests on oxides, the gap in r²SCAN with a U missed measured ones by 0.5 eV on average, and was about as often too wide as too narrow.", "r²SCAN+U can choose the wrong magnetic order, or give one to a crystal that really has none."], "structure": {"cell": {"a": 4.676, "c": 22.91}, "sites": [["Al", "6c", 0, 0, 0.4269], ["V", "3a", 0, 0, 0], ["B", "6c", 0, 0, 0.2704], ["O", "3b", 0, 0, 0.5], ["O", "18f", 0.0063, 0.7102, 0.2713]], "relaxed_in": "r²SCAN+U (U = 1 eV on V)", "starting_structure": "a calculated one from the Open Quantum Materials Database"}, "values": {"infrared_active_lines": 17, "strongest_line_cm-1": 1285, "its_intensity_km_per_mol": 4520, "total_intensity_km_per_mol": 9008, "highest_polar_longitudinal_frequency_cm-1": 1415, "lines": [{"frequency_cm-1": 74, "symmetry": "E (⊥ c)", "relative_intensity": 0, "raman_active": true, "kinetic_energy": "O 78%"}, {"frequency_cm-1": 158, "symmetry": "E (⊥ c)", "relative_intensity": 0, "raman_active": true, "kinetic_energy": "O 79%"}, {"frequency_cm-1": 237, "symmetry": "E (⊥ c)", "relative_intensity": 4, "raman_active": true, "kinetic_energy": "V 70%, O 22%"}, {"frequency_cm-1": 253, "symmetry": "A2 (∥ c)", "relative_intensity": 2, "raman_active": false, "kinetic_energy": "V 78%"}, {"frequency_cm-1": 277, "symmetry": "E (⊥ c)", "relative_intensity": 3, "raman_active": true, "kinetic_energy": "O 86%", "motion": "turns BO₃ groups"}, {"frequency_cm-1": 287, "symmetry": "A1", "relative_intensity": null, "raman_active": true, "kinetic_energy": "O 80%, B 19%", "motion": "shifts BO₃ groups"}, {"frequency_cm-1": 306, "symmetry": "A2 (∥ c)", "relative_intensity": 3, "raman_active": false, "kinetic_energy": "O 68%, Al 28%"}, {"frequency_cm-1": 321, "symmetry": "E (⊥ c)", "relative_intensity": 2, "raman_active": true, "kinetic_energy": "O 84%", "motion": "turns BO₃ groups"}, {"frequency_cm-1": 447, "symmetry": "A1", "relative_intensity": null, "raman_active": true, "kinetic_energy": "O 80%", "motion": "turns BO₃ groups"}, {"frequency_cm-1": 493, "symmetry": "A2 (∥ c)", "relative_intensity": 3, "raman_active": false, "kinetic_energy": "O 66%, Al 19%, B 15%"}, {"frequency_cm-1": 508, "symmetry": "E (⊥ c)", "relative_intensity": 13, "raman_active": true, "kinetic_energy": "Al 48%, O 45%"}, {"frequency_cm-1": 511, "symmetry": "E (⊥ c)", "relative_intensity": 18, "raman_active": true, "kinetic_energy": "Al 49%, O 44%"}, {"frequency_cm-1": 639, "symmetry": "A1", "relative_intensity": null, "raman_active": true, "kinetic_energy": "Al 55%, B 39%"}, {"frequency_cm-1": 717, "symmetry": "A2 (∥ c)", "relative_intensity": 10, "raman_active": false, "kinetic_energy": "B 69%, O 30%", "motion": "bends BO₃ groups"}, {"frequency_cm-1": 731, "symmetry": "E (⊥ c)", "relative_intensity": 0, "raman_active": true, "kinetic_energy": "O 80%", "motion": "bends BO₃ groups"}, {"frequency_cm-1": 734, "symmetry": "E (⊥ c)", "relative_intensity": 13, "raman_active": true, "kinetic_energy": "O 80%", "motion": "bends BO₃ groups"}, {"frequency_cm-1": 785, "symmetry": "A1", "relative_intensity": null, "raman_active": true, "kinetic_energy": "O 38%, B 34%, Al 28%", "motion": "bends BO₃ groups"}, {"frequency_cm-1": 986, "symmetry": "A2 (∥ c)", "relative_intensity": 0, "raman_active": false, "kinetic_energy": "O 100%", "motion": "stretches B–O symmetrically"}, {"frequency_cm-1": 990, "symmetry": "A1", "relative_intensity": null, "raman_active": true, "kinetic_energy": "O 96%", "motion": "stretches B–O symmetrically"}, {"frequency_cm-1": 1106, "symmetry": "A2 (∥ c)", "relative_intensity": 19, "raman_active": false, "kinetic_energy": "O 78%, Al 22%", "motion": "stretches Al–O"}, {"frequency_cm-1": 1285, "symmetry": "E (⊥ c)", "relative_intensity": 100, "raman_active": true, "kinetic_energy": "B 73%, O 27%", "motion": "stretches B–O antisymmetrically"}, {"frequency_cm-1": 1296, "symmetry": "E (⊥ c)", "relative_intensity": 7, "raman_active": true, "kinetic_energy": "B 74%, O 26%", "motion": "stretches B–O antisymmetrically"}]}, "ground_state": {"method": "r²SCAN+U", "program": "dft", "energy_above_hull_meV_per_atom": 89, "magnetic_order": "antiferromagnetic"}, "notes_on_the_results": {"notes": ["The Born charges, as means over directions and each element's atoms, are 2.77 for Al, 2.06 for V, 2.10 for B and −1.69 for O. A line's dipole needn't follow from the mean Born charges, since their principal values run from 0.64 to 2.83 for B and from −2.80 to −0.92 for O."]}, "run_times": {"this_property": ["r²SCAN+U finite-difference Γ-point phonons with their ground state (24 atoms, 60 k-points, spin-polarised): 13 min on 16 vCPUs (Intel Xeon).", "r²SCAN+U single point with Berry-phase polarisation, 37 runs (24 atoms, 144 k-points, spin-polarised): 26 to 97 s each on 16 vCPUs, summing to 33 min.", "HSE06 single point (24 atoms, 16 k-points, spin-polarised): 26 s on 16 vCPUs (Intel Xeon).", "HSE06 DFPT permittivity and Born charges with their ground state (24 atoms, 16 k-points, further k-points of its own for the field's response, spin-polarised): 5.1 min on 32 vCPUs (Intel Xeon).", "Together these used 15 vCPU-hours."]}}